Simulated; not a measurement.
{"formula": "Y2CuPdO6", "space_group": "P2_1/c", "property": "magnetic ordering temperature, exchange couplings and magnons", "method": {"name": "r²SCAN+U (U = 3 eV on Cu) fit to collinear orders' energies, with a classical Monte Carlo", "program": "The DFT code and UppASD 6.0.2", "known_error": "Our tests had too few crystals with such spins to give its error."}, "notes": ["These values belong to the calculated collinear order, which may well not be the real one, and another order would have others.", "The couplings are from the energies of collinear orders, with the relaxed crystal held. 18 runs were made, in cells of up to 40 atoms. The k-meshes have 45 to 90 points.", "Without a U, this fit gave KCuF₃ five times its measured temperature, so with spins on Cu its temperatures may be far too high.", "The Curie–Weiss temperature is much rougher than an ordering temperature, and can have the wrong sign where couplings compete.", "A coupling's neighbours are the number of such pairs that an atom of its first site has, on average.", "With the same couplings, quantum spins S would have mean-field and Curie–Weiss temperatures (S + 1)/S times as large as these classical ones.", "With a U the couplings and magnons may still be too strong. Classical spins order too low, which can hide that in the temperature.", "The remaining notes are on the crystal's structure and ground state.", "In our tests on ten oxides and oxychlorides of divalent Cu, the gap in r²SCAN with a U missed measured ones by 0.4 eV on average, and was from 1.0 too narrow to 0.4 too wide.", "r²SCAN+U can choose the wrong magnetic order, or give one to a crystal that really has none.", "Where Cu is beyond divalent, the gap and the moments can be false: r²SCAN with a U gave both to LaCuO₃, whose films are paramagnetic metals (Wang et al., arXiv:2504.07369, 2025)."], "caution": "The crystal's structure or ground state is in some doubt; see the notes after the results.", "values": {"curie_temperature_K": 16, "mean_field_temperature_K": 20, "curie_weiss_temperature_K": 20, "model_keeps_the_order": true, "magnon_bandwidth_meV": 18, "spin_wave_stiffness_meV_Å2": 78, "exchange_stiffness_pJ_per_m": 0.27, "mean_spins_with_what_they_induce_μB": {"Cu": 1.0}, "chief_couplings": [{"pair": "Cu–Cu", "distance_Å": 5.32, "neighbours": 2, "J_meV": -0.1}, {"pair": "Cu–Cu", "distance_Å": 5.38, "neighbours": 4, "J_meV": 0.36}, {"pair": "Cu–Cu", "distance_Å": 5.4, "neighbours": 4, "J_meV": 0.18}, {"pair": "Cu–Cu", "distance_Å": 5.81, "neighbours": 2, "J_meV": 0.04}, {"pair": "Cu–Cu", "distance_Å": 7.35, "neighbours": 2, "J_meV": 0.79}, {"pair": "Cu–Cu", "distance_Å": 7.88, "neighbours": 2, "J_meV": 0.8}]}, "structure": {"cell": {"a": 5.323, "b": 5.808, "c": 9.048, "beta": 125.69}, "sites": [["Y", "4e", 0.2719, 0.0826, 0.7504], ["Cu", "2a", 0, 0, 0], ["Pd", "2d", 0.5, 0, 0.5], ["O", "4e", 0.1246, 0.0458, 0.2452], ["O", "4e", 0.2434, 0.681, 0.056], ["O", "4e", 0.3825, 0.1974, 0.056]], "relaxed_in": "r²SCAN+U (U = 3 eV on Cu)", "starting_structure": "a calculated one from the Alexandria database"}, "ground_state": {"method": "r²SCAN+U", "program": "dft", "energy_above_hull_meV_per_atom": 37, "magnetic_order": "ferromagnetic", "kind_of_order_is_decided_in_this_method": false}, "notes_on_the_results": {"notes": ["They are fitted to E = −Σ J e·e over pairs of unit vectors, so a positive J favours parallel spins. There are 7 couplings, out to 9.0 Å, which take in those of longer bonds. Of the couplings, 1 is too small to tell from none, and taken as none. The fit has no separate term for one bond within that reach, at 7.88 Å, so its coupling is either missing or taken in by others. The fit misses the energies by 0.02 meV per spin, where those energies span 4.4 meV per spin.", "All of one atom's couplings add up to: Cu +5.23 meV.", "In the model this order is stable against every small turn, so no spiral, canting or other order lies lower.", "The magnons are from linear spin-wave theory without anisotropy. Their stiffness is the geometric mean of three principal values that run from 54 to 110 meV Å².", "The remaining notes are on the crystal's structure and ground state.", "The magnetic order is undecided, since the lowest states are too close to rank with confidence."]}, "run_times": {"this_property": ["r²SCAN+U single point, 18 runs (spin-polarised): from 10 s (20 atoms, 90 k-points) to 52 s (40 atoms, 48 k-points) on 16 vCPUs, summing to 9.2 min.", "UppASD, classical Heisenberg Monte Carlo temperature scan with the model's ground state and spin waves (2 spins and 16 couplings per cell, supercells of some thousands of spins): 15 s on 16 vCPUs (Intel Xeon).", "Together these used 2.5 vCPU-hours."]}}